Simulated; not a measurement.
{"film": "amorphous In–Ga–Zn oxide (In:Ga:Zn = 1:3:6)", "defect": "one added H", "method": "Plane-wave PAW DFT in VASP 6.6.1, with the potentials In_d, Ga_d_GW, Zn, O and H, at 450 eV, in a periodic amorphous cell of about 72 metal atoms, made self-consistent at the one k-point (¼, ¼, ¼). Each run begins with a rough one in PBEsol, which in a charged cell gives a BRMIX warning, as it starts from neutral atoms. Every run is a single point at a structure that r²SCAN relaxed in our DFT code, in a cell that a learned potential had quenched. A defect's structure is a minimum from a search about one site. It needn't be the lowest there, nor its charge the stable one. The cell has one defect for about 100 O, and a uniform background cancels any charge. Its O are matched to the perfect film's by the least movement, which also names any vacant site, and a distance from the defect is from the nearest of that site and its H. r²SCAN and LAK are meta-GGAs, and HSE06 is a screened hybrid. A shift is a core electron's binding energy, as XPS sees it, less its element's mean in the perfect cell. An initial-state shift has no hole, and is that of the depth of r²SCAN's 1s level, for the metals too. A shift with the hole comes from the cost in total energy of taking an electron from one atom's O 1s, In 3d, Ga 2p or Zn 2p shell and out of the cell, while the valence electrons relax, without spin, and the atoms and the other core electrons are held. That cost less the 1s level's depth is set against its mean over eight O, or two atoms of that metal, drawn at random from the perfect cell, and the difference is added to the initial-state shift. A defect's cell is aligned with the perfect one on the levels of the half of the atoms that lie furthest from the defect. The atoms described are any hydroxyl's O, the nearest metal to any H on metal and, where electrons are trapped, the nearby metal or pair of metals whose spheres gain most s electrons in r²SCAN. Beside an H, those must also match the metals that hold the electrons in our DFT code. If that leaves no O or no metal, the most changed one is added, which is that within 4 Å whose 1s level the defect moves most, up or down. In, Ga and Zn count as bonded to O within 2.65, 2.35 and 2.5 Å, and to H within 2.45, 2.2 and 2.25, and H to O within 1.3.", "film's_making": "The film is modelled by 8 cubic, periodic and stoichiometric cells of 154 atoms, with no surface and no hydrogen of their own. A learned potential cooled each from a melt, at 10 K/ps from 1,900 to 700 K, at no pressure. r²SCAN relaxed the cells to zero pressure, though a cube keeps a shear stress of about 1 GPa, and aged them: it put a vacancy (neutral, and +2) or a proton at each O, or a hydride beside each metal atom, relaxed, undid that and relaxed again, and kept any form that was over 0.04 eV lower with no O–O or metal–metal bond. A wider search can still find lower ones. A sputtered or ALD film isn't made so, and its structure may differ.", "known_errors": "An initial-state shift can have the wrong sign beside a defect: in our first 450 or so defects, r²SCAN's hole added 0.4 to 1.0 eV at a hydroxyl, and took 0.3 to 1.0 eV from a metal with trapped electrons, 0.2 ± 0.1 from a hydride's metal and 0.1 ± 0.2 from an O beside a vacancy. Beside a charged defect that was alone, with no free carriers, the shifts would be roughly 0.2 eV higher for each positive charge and lower for each negative one, which can be 100% of them, and that isn't added. The few drawn atoms leave the zero of the shifts with a hole unsure by about 0.04 eV, or 8% of a shift of 0.5 eV. In five defects' cells, a cutoff of 600 eV or four k-points moved r²SCAN's shifts by at most 0.01 eV, or 2% of their mean size. Between gases, such shifts were within about 5% of those of PySCF with all electrons, though each metal had only two or three gases. No larger cell was tried, and no second code has repeated a film.", "lab_check": "Against hydroxyls' measured O 1s shifts in eight crystalline hydroxides and oxyhydroxides, r²SCAN's were 14% (0.16 eV) off on average, mostly too small, which passes our bar of 25%. LAK's and HSE06's were 12% off. In amorphous InGaZnO₄, ZnGa₂O₄ and ZnAl₂O₄, seven separations of O 1s from a metal's line, less the same in that metal's own oxide, were 92% (0.23 eV) off in r²SCAN, which misses that bar, though the sources themselves scatter by 0.1 to 0.3 eV. The shifts of metal–metal bonds in GaSe and InSe had the right sign and were 33% too small, but are too few for a test. No shift at a vacancy or a hydride was checked.", "series": "XPS shifts: added H atoms in amorphous In–Ga–Zn oxide (In:Ga:Zn = 1:3:6)", "cell": {"name": "cell 4, site 70", "atoms_with_no_defect": "In7 Ga21 Zn42 O84", "side_Å": 12.47, "film's_density_g/cm³": 5.44}, "charge": "−1", "hydrogen_is": "H on metal", "atoms_within_4_Å_of_the_defect_or_described_below,_by_their_numbers_in_this_cell,_xyz_in_Å": "H 154: 0.00 0.00 0.00; Zn 61: 1.49 0.58 0.37; Zn 39: -0.97 0.32 1.35; O 118: -2.25 1.47 0.45; Zn 49: -0.33 -0.89 -2.56; O 85: 0.54 2.67 0.02; O 70: 2.18 -1.17 1.17; O 141: 0.49 -2.27 -1.55; O 117: -2.02 -1.36 -1.47; Zn 66: -1.56 -2.52 0.23; O 149: 0.05 -0.21 3.00; O 122: -2.19 -1.30 1.61; Zn 68: 1.34 -2.70 0.26; O 153: 2.89 0.21 -1.03; Zn 36: -3.00 0.25 -0.87; O 113: 1.12 1.48 -2.93; Zn 38: -1.24 3.26 0.32; Ga 22: 1.75 -1.13 2.95; O 88: 2.92 1.71 1.30; Zn 54: 1.28 2.97 -1.76; O 79: -0.08 -3.57 1.11; Ga 8: 2.53 0.30 -2.92", "about_this_form": ["This form came from a search for H on metal, which usually isn't the lowest at this charge: in r²SCAN a hydroxyl beside a metal–metal bond is often lower."], "atoms": [{"line": "O 1s of atom 79", "is": "the most changed O within 4 Å", "neighbours_(and_how_many_O_each_metal_has)": "Zn at 1.88 Å (4 O), Zn at 1.97 Å (5 O), Zn at 2.01 Å (4 O), Ga at 2.15 Å (5 O)", "from_the_defect_Å": 3.74, "in_the_perfect_film": "Ga at 1.91 Å (4 O), Zn at 1.93 Å (4 O), Zn at 2.01 Å (4 O), Zn at 2.11 Å (4 O)", "moved_from_there_Å": 0.22, "initial-state_shift_in_r²SCAN_eV": -0.46, "of_which_the_change_from_the_perfect_film_eV": -0.52, "shift_with_the_hole_eV": {"r²SCAN": -0.53, "LAK": -0.57, "HSE06": -0.57}}, {"line": "Zn 2p of atom 61", "is": "the nearest metal to an H on metal", "neighbours": "O at 2.01, 2.04, 2.05 and 2.33 Å; H at 1.64 Å; nearest metal Zn at 2.67 Å", "from_the_defect_Å": 1.64, "in_the_perfect_film": "O at 1.87, 1.94, 2.05 and 2.11 Å; nearest metal Zn at 2.81 Å", "moved_from_there_Å": 0.15, "initial-state_shift_in_r²SCAN_eV": 0.61, "of_which_the_change_from_the_perfect_film_eV": 0.02, "shift_with_the_hole_eV": {"r²SCAN": 0.38, "LAK": 0.37, "HSE06": 0.37}}], "other_atoms_within_4_Å": {"columns": "the atom (and its neighbours), its distance from the defect in Å, its initial-state shift in r²SCAN, and the change in that from the perfect film, in eV", "rows": ["Zn 39 (3 O and 1 H, was 4 O) 1.69 0.68 0.09", "O 118 (Zn4) 2.72 -0.20 -0.30", "Zn 49 (3 O, was 4 O) 2.73 0.83 0.13", "O 85 (Zn4) 2.73 0.05 -0.45", "O 70 (Ga2Zn2, was GaZn2) 2.74 -0.23 -0.15", "O 141 (Zn4) 2.79 -0.16 -0.16", "O 117 (GaZn3) 2.85 0.30 -0.10", "Zn 66 (4 O) 2.97 0.37 -0.13", "O 149 (GaZn3) 3.00 0.35 0.12", "O 122 (GaZn3) 3.01 0.17 0.02", "Zn 68 (4 O) 3.02 -0.09 -0.08", "O 153 (Ga2Zn2) 3.07 0.40 -0.15", "Zn 36 (4 O) 3.13 -0.37 0.08", "O 113 (GaZn2, was GaZn3) 3.47 -0.08 -0.32", "Zn 38 (4 O) 3.50 0.28 0.17", "Ga 22 (4 O) 3.61 -0.16 0.00", "O 88 (GaZn3) 3.62 0.18 -0.11", "Zn 54 (4 O) 3.68 0.08 -0.39", "Ga 8 (4 O) 3.88 -0.41 -0.18"]}, "initial-state_shifts_in_r²SCAN_of_the_cell's_84_O": {"mean_change_from_the_perfect_film_of_the_11_within_4_Å_eV": -0.19, "greatest_eV": {"here": 0.9, "at_the_same_sites_in_the_perfect_film": 0.88}, "number_over_+0.8_eV": {"here": 3, "at_the_same_sites_in_the_perfect_film": 1}}, "rough_addition_to_the_shifts_beside_the_defect_if_it_were_alone,_with_no_background_or_free_carriers,_as_a_point_charge_in_the_film's_calculated_static_permittivity_eV": -0.23, "mean_seconds_for_one_hole_on_16_vCPUs,_with_the_last_two_starting_from_r²SCAN's_orbitals": {"the start in PBEsol": 210, "r²SCAN": 318, "LAK": 384, "HSE06": 2394}, "run_times": ["r²SCAN ground state, with core levels and field gradients, in VASP, 2 runs (154 to 155 atoms): 477 to 632 s each on 16 vCPUs (AMD EPYC, Intel Xeon).", "single points with a core hole in r²SCAN, then LAK, then HSE06, in VASP, 2 runs (155 atoms): 2,831 to 3,784 s each on 16 vCPUs (AMD EPYC).", "LAK ground state, with core levels and field gradients, in VASP (155 atoms): 504 s on 16 vCPUs (Intel Xeon).", "HSE06 ground state, with core levels and field gradients, in VASP (155 atoms): 1,921 s on 16 vCPUs (AMD EPYC)."]}